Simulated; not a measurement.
{"formula": "BaMn2As2", "space_group": "I4/mmm", "property": "sound speeds, the Debye temperature, and rough estimates of the thermal conductivity", "method": {"name": "Christoffel's equation for sound, starting from the crystal as relaxed in MS2", "program": "VASP 6.6.1", "run_in": "MS2", "by_quantity": ["Debye temperature, longitudinal speed of sound, transverse speed of sound: MS2, from the elastic constants"], "in_general": "The elastic constants, from strained cells in the ground state's own method, give the speeds and the Debye temperature. Cahill's model gives the conductivity of a glass, and Slack's formula a rough one for the crystal, with no scattering calculated and the anharmonicity guessed from Poisson's ratio. In our test on 51 measured crystals, with r²SCAN's elastic constants, Slack's was typically off by a factor of 2.6, either way. The ground state's own program gives the stresses. Our own scripts fit the elastic constants to them, and apply the published formulas."}, "structure": {"cell": {"a": 4.108, "c": 13.32}, "sites": [["Ba", "2a", 0, 0, 0], ["Mn", "4d", 0, 0.5, 0.25], ["As", "4e", 0, 0, 0.3591]], "relaxed_in": "MS2", "starting_structure": "a calculated one from the Materials Project"}, "values": {"longitudinal_sound_speed_of_a_polycrystal_in_km/s": 3.96, "shear_sound_speed_of_a_polycrystal_in_km/s": 2.31, "Debye_mean_of_the_sound_speeds_in_km/s": 2.55, "highest_sound_speed_in_any_direction_in_km/s": 4.3, "lowest_sound_speed_in_any_direction_in_km/s": 2.15, "acoustic_impedance_of_a_polycrystal_in_MRayl": 23.2, "Debye_temperature_from_the_elastic_constants_in_K": 269, "least_lattice_thermal_conductivity_at_300_K_by_Cahill's_model_in_W/(m_K)": 0.57, "lattice_thermal_conductivity_at_300_K_by_Slack's_formula_in_W/(m_K)": 7.5}, "notes_on_the_results": {"notes": ["Sound, from the elastic constants by VASP's MS2: in a polycrystal 3.96 km/s lengthwise and 2.31 in shear, from a bulk modulus of 50.2 GPa, a shear modulus of 31.4 GPa and a density of 5.87 g/cm³. Its acoustic impedance is 23.2 MRayl.", "The three waves' speeds in km/s are 4.30, 2.41 and 2.16 along a; 3.64, 2.16 and 2.16 along c. Over all directions they range from 2.15 to 4.30.", "Debye temperature: 269 K, from a mean speed of 2.55 km/s, which is over the single crystal's directions and weights the slowest waves most.", "Cahill's model gives 0.57 W/(m K) at 300 K for the conductivity that its lattice would have as a glass, which is roughly the least that it could have.", "Slack's formula gives 7.5 W/(m K) at 300 K, for 5 atoms in the primitive cell and a Grüneisen parameter of 1.46, which is only guessed from Poisson's ratio, 0.24. No scattering of phonons was calculated."]}, "run_times": {"this_calculation": ["The learned potential PET-OMat, finite-difference Hessian to precondition DFT's relaxation, 5 runs (5 atoms): 9 to 12 s each on 4 vCPUs (AMD EPYC), summing to 52 s.", "VASP, MS2 relaxation in a fixed cell for the elastic constants, 5 runs (5 atoms, 17×17×17 k-mesh, spin-polarised): from 25 min (2 steps) to 3.1 h (4 steps) on 32 vCPUs (AMD EPYC), summing to 6.7 h.", "Together these used 215 vCPU-hours."]}}